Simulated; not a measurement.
{"formula": "Zn2MoO4(SeO3)", "space_group": "P2_1", "property": "relaxed structure and ground state", "method": {"name": "BEEF-vdW", "program": "VASP 6.6.1", "in_general": "The crystal is relaxed with density functional theory in VASP, a plane-wave PAW code, using BEEF-vdW, a nonlocal van der Waals functional that was trained on molecules, solids and surfaces, with spin. DFT starts from a learned potential's guess (PET-MAD or PET-OMat) where that lies near the starting structure, and from the starting structure too where the guess goes far. A few collinear magnetic orders are tried wherever a moment survives, and the relaxation keeps the starting symmetry unless such an order lowers it. All this is at 0 K, for perfectly ordered crystals, without zero-point energy, spin–orbit coupling or a Hubbard U. VASP gives the energies, forces and stresses, and our own optimiser moves the atoms and the cell, with the stress corrected for the finite cutoff."}, "values": {"volume_Å3_per_atom": 15.49, "density_g_per_cm3": 4.07, "formation_energy_eV_per_atom": -1.5, "band_gap_eV": 3.85, "least_direct_gap_eV": 3.86, "magnetic_order": "none"}, "structure": {"cell": {"a": 5.204, "b": 8.874, "c": 7.446, "beta": 97.6}, "sites": [["Zn", "2a", 0.0585, 0, 0.2861], ["Zn", "2a", 0.424, 0.1856, 0.9697], ["Mo", "2a", 0.4203, 0.669, 0.4817], ["Se", "2a", 0.0482, 0.8848, 0.8984], ["O", "2a", 0.1534, 0.3454, 0.9365], ["O", "2a", 0.2332, 0.7251, 0.8905], ["O", "2a", 0.2121, 0.5305, 0.5572], ["O", "2a", 0.2603, 0.8442, 0.4501], ["O", "2a", 0.2456, 0.9993, 0.0524], ["O", "2a", 0.2942, 0.1853, 0.3571], ["O", "2a", 0.4932, 0.11, 0.7314]], "relaxed_in": "BEEF-vdW", "starting_structure": "a measured one from the Crystallography Open Database", "before_relaxation": {"space_group": "P2_1", "cell": {"a": 5.181, "b": 8.324, "c": 7.154, "beta": 98.41}, "sites": [["Zn", "2a", 0.0326, 0, 0.2727], ["Zn", "2a", 0.4387, 0.1808, 0.9939], ["Mo", "2a", 0.4259, 0.6681, 0.4849], ["Se", "2a", 0.0429, 0.8792, 0.8822], ["O", "2a", 0.1622, 0.3446, 0.9532], ["O", "2a", 0.2018, 0.6987, 0.8757], ["O", "2a", 0.2207, 0.5145, 0.5447], ["O", "2a", 0.2507, 0.8475, 0.4551], ["O", "2a", 0.2667, 0.9731, 0.0444], ["O", "2a", 0.304, 0.1872, 0.3297], ["O", "2a", 0.4735, 0.1173, 0.7305]]}}, "measured": ["Measured at 293 K: a = 5.181 Å, b = 8.324 Å, c = 7.154 Å and β = 98.41° (Nguyen et al., Inorganic Chemistry, 2011; COD 4325286). The relaxed volume is 11.7% larger. In the measured cell, the relaxed fractional coordinates put every atom within 0.25 Å of its measured place."], "notes_on_the_results": {"notes": ["Relaxed Zn₂MoO₄(SeO₃): space group P2_1, 22 atoms in the primitive cell, 15.49 Å³ per atom, 4.07 g/cm³", "Neighbours: Zn1 has 6 O (5 at 1.96 to 2.32 and 1 at 2.74 Å) [ZnO₆ octahedron, uneven bonds, angles 69 to 104°]. Zn2 has 4 O (2 at 1.97, 1 at 1.99 and 1 at 2.03 Å) [ZnO₄ tetrahedron, angles 98 to 121°]. Mo has 4 O (1 at 1.77, 2 at 1.78 and 1 at 1.79 Å) [MoO₄ tetrahedron]. Se has 3 O (1 at 1.72, 1 at 1.75 and 1 at 1.76 Å) [SeO₃ trigonal pyramid]. O1 has 1 Se at 1.75 Å and 2 Zn at 1.99 and 2.32 Å. O2 has 1 Se at 1.72 Å and 2 Zn at 1.97 and 2.74 Å. O3, O4, O6 and O7 have 1 Mo at 1.77 to 1.79 Å and 1 Zn at 1.96 to 2.08 Å (Mo–O–Zn 121 to 151°). O5 has 1 Se at 1.76 Å and 2 Zn at 2.03 and 2.10 Å. The shortest Zn–Se distance is 3.06 Å, Zn–Mo 3.37 Å and Zn–Zn 3.61 Å.", "Formation energy: −1.500 eV per atom, from hcp Zn (space group P6_3/mmc), bcc Mo (space group Im-3m), trigonal Se (space group P3_121) and O₂ molecules.", "Magnetism: no moments survive from a start with parallel spins.", "Band gap (BEEF-vdW): 3.85 eV, indirect, from a point near k = (0.35, 0.04, −0.49) to Γ. The least direct gap is 3.86 eV, at Γ. Here k is in the reciprocal axes of the conventional cell."]}, "run_times": {"this_calculation": ["The learned potential PET-MAD, first guess at the structure, which DFT may not use (22 atoms): 18 s on 4 vCPUs (AMD EPYC).", "VASP, BEEF-vdW single point, 2 runs (22 atoms): 2.4 min (20 k-points, spin-polarised, light settings) and 5.1 min (60 k-points) on 32 vCPUs (AMD EPYC).", "The learned potential PET-OMat, finite-difference Hessian to precondition DFT's relaxation (22 atoms): 11 s on 4 vCPUs (AMD EPYC).", "VASP, BEEF-vdW relaxation (22 atoms, 20 k-points, 10 steps): 12 min on 32 vCPUs (AMD EPYC).", "VASP, BEEF-vdW single point with band energies (22 atoms, 36 k-points, bands at 112 k-points): 7.8 min on 32 vCPUs (AMD EPYC).", "Together these used 14 vCPU-hours."]}}